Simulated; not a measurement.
{"formula": "Sc4Bi3", "space_group": "I-43d", "property": "electric field gradients and quadrupole couplings", "method": {"name": "r²SCAN+rVV10", "program": "dft", "known_error": "In our tests on 74 crystals, none a known magnet or with a U, 83 quadrupole couplings lay typically 10% from the measured ones, but small ones can be far off, and in four salts with nearly degenerate d orbitals Fe's Mössbauer splittings were mostly 1.6 to 3 times too large."}, "notes": ["The gradients are for atoms at rest. Vzz is the tensor's principal value of largest size. A coupling is the size of eQVzz/h, for the isotope's tabulated quadrupole moment Q (Stone, IAEA, INDC(NDS)-0833, 2021, and for Bi arXiv:2503.19488). The gradients are calculated with harder PAW data than usual, which can change the gradients at elements other than Bi by about a tenth.", "Spin–orbit coupling is left out, which can move the gradients at and beside Bi. In our tests it moved some heavy elements' by next to nothing, and Bi's in Bi₂Se₃ by over half.", "The gradients are those of the magnetic state, whose order, uneven filling of the orbitals or slight distortion can give a site a gradient or an asymmetry that the structure's symmetry forbids. Where it makes a site's atoms differ, the largest is given. An NQR line leaves out the hyperfine field of that order, which would split it.", "The remaining notes are on the crystal's structure and ground state.", "r²SCAN+rVV10 can give a metal moments that are too large, or that the real one lacks, and can choose the wrong order."], "caution": "Some of these results are doubtful; see the notes after them.", "structure": {"cell": {"a": 8.871}, "sites": [["Sc", "16c", 0.0794, 0.0794, 0.0794], ["Bi", "12a", 0.375, 0, 0.25]], "relaxed_in": "r²SCAN+rVV10", "starting_structure": "a calculated one, made by putting other elements into a structure from the Materials Project or the Crystallography Open Database and relaxing it with the learned potential PET-OMat"}, "values": {"sites": {"Sc": {"Vzz_1e21_V_per_m2": 0.8, "asymmetry": 0.0, "isotope": "45Sc", "quadrupole_coupling_size_MHz": 4.24, "highest_NQR_line_MHz": 0.909}, "Bi": {"Vzz_1e21_V_per_m2": 7.14, "asymmetry": 0.0, "Vzz_axis": "along ⟨100⟩", "isotope": "209Bi", "quadrupole_coupling_size_MHz": 72.9, "highest_NQR_line_MHz": 12.1}}}, "ground_state": {"method": "r²SCAN+rVV10", "program": "dft", "energy_above_hull_meV_per_atom": 16, "magnetic_order": "ferromagnetic"}, "notes_on_the_results": {"notes": ["Among the atoms of Bi, Vzz lies along 3 different directions.", "By Löwdin's projections, Bi's p orbital along the axis of Vzz holds 1.33 electrons, and the two across it 1.36 each on average. These counts move charge from anions to cations, so they compare only between sites with like neighbours, and to about 0.03 electron. In our tests an imbalance of under 0.2 electron followed the gradient poorly.", "At Sc, a coarser mesh of k-points may change the gradient by up to a quarter, or by 0.04 × 10²¹ V/m² where it is small."]}, "run_times": {"this_property": ["r²SCAN+rVV10 single point with electric field gradients, 2 runs (14 atoms, spin-polarised, 800 eV cutoff): 73 s (7×7×7 k-mesh) and 2.1 min (500 k-points) on 16 vCPUs (AMD EPYC).", "r²SCAN+rVV10 single point (14 atoms, 7×7×7 k-mesh, spin-polarised): 40 s on 16 vCPUs (AMD EPYC).", "Together these used 63 vCPU-minutes."]}}